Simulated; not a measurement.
{"formula": "NaMnIBr2", "space_group": "P2_1/m", "property": "band gap", "method": {"name": "HSE06, without phonons or spin–orbit coupling, but for the values that name the coupling", "program": "dft", "known_error": "We have no test on such magnets, and in our tests on 44 magnetic insulators of 3d metals HSE06 missed the measured gap by 0.7 eV on average."}, "notes": ["Those differ slightly, which adds to the error of any difference between the runs, and can by itself fail a check.", "Whether the gap is direct is judged in the zone of the magnetic cell, which is twice as large as the crystal's primitive cell and folds its bands.", "Excitations within a partly filled d shell can absorb light far below this gap.", "That is with the moments along c, and is only an estimate, since a magnet's band edges may be other states in the two methods.", "The remaining notes are on the crystal's structure and ground state.", "r²SCAN+U+rVV10 can choose the wrong magnetic order, or give one to a crystal that really has none."], "caution": "The crystal's structure or ground state is in some doubt; see the notes after the results.", "structure": {"cell": {"a": 7.374, "b": 4.138, "c": 10.348, "beta": 106.2}, "sites": [["Na", "2e", 0.2036, 0.25, 0.469], ["Mn", "2e", 0.359, 0.25, 0.8444], ["I", "2e", 0.4754, 0.75, 0.6771], ["Br", "2e", 0.0148, 0.25, 0.686], ["Br", "2e", 0.7153, 0.25, 0.0071]], "relaxed_in": "r²SCAN+U+rVV10 (U = 1.7 eV on Mn)", "starting_structure": "a calculated one from the Alexandria database"}, "values": {"band_gap_eV": 3.96, "gap_type": "direct", "least_direct_gap_eV": 3.96, "band_gap_with_spin_orbit_eV": 3.87, "sizes_of_the_largest_moments_within_atomic_spheres_μB": {"Mn": 4.53}}, "ground_state": {"method": "r²SCAN+U+rVV10", "program": "dft", "energy_above_hull_meV_per_atom": 46, "band_gap_eV": 3.43, "band_gap_with_spin_orbit_eV": 3.34, "magnetic_order": "antiferromagnetic"}, "notes_on_the_results": {"notes": ["The gap with spin–orbit coupling is HSE06's, less the 0.09 eV that the coupling takes from the gap in r²SCAN+U+rVV10 on this structure.", "The remaining notes are on the crystal's structure and ground state.", "The crystal's relaxation moved far from the starting structure."]}, "run_times": {"this_property": ["HSE06 single point with band energies (20 atoms, 12 k-points, bands at 5 k-points, spin-polarised): 4.2 min on 32 vCPUs (Intel Xeon).", "PBEsol+U single point (20 atoms, 6 k-points, spin-polarised): 19 s on 4 vCPUs (Intel Xeon).", "PBEsol+U single point (20 atoms, 6 k-points, spin-polarised): 5 s on 16 vCPUs (Intel Xeon).", "HSE06 single point with band energies, 2 runs (20 atoms, 12 k-points, bands at 5 k-points, spin-polarised): 7.2 to 12 min each on 32 vCPUs (Intel Xeon).", "PBEsol+U search for the lowest filling of the orbitals (20 atoms, 6 k-points, spin-polarised, light settings): 27 s on 4 vCPUs (Intel Xeon).", "Together these used 13 vCPU-hours."]}}